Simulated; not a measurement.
{"formula": "BaAu2SnS4", "space_group": "I222", "property": "Seebeck coefficient against doping and temperature", "of": {"carriers": "holes"}, "method": {"name": "Boltzmann equation at a constant relaxation time, on HSE06's bands with spin–orbit coupling, as our own script fitted them to its levels and r²SCAN's", "program": "Our DFT code and BoltzTraP2 26.3.1", "known_error": "In our tests on 16 doped crystals with gaps under 1 eV in r²SCAN, it missed 66 measured coefficients by 20 μV/K in the median, and nine in ten by under 70."}, "notes": ["BoltzTraP2 interpolated the bands from 149 k-points that symmetry leaves distinct, and misses further points near the edges by about 1 meV.", "Each mass is that of one parabolic band with as many holes and the same conductivity or Seebeck coefficient.", "The values without an axis are for grains of all orientations side by side.", "While one sign of carrier conducts, the coefficient depends on how the relaxation time changes with energy, and not on its length. The second set of values has scattering in proportion to the density of states, which in doped crystals missed measurements by more, nearly always falling short, and sometimes had the wrong sign.", "The highest power factor is sought among the dopings of 10¹⁷ to 10²¹ per cm³ that give the coefficient the carriers' own sign, and leave the Fermi level within 0.5 eV of the gap.", "Doping only moves the Fermi level in the static crystal's bands, which is crude at 10²¹ per cm³. Phonon drag and polarons are left out, and whether the crystal can be so doped or so heated isn't calculated."], "caution": "Some of these results are doubtful; see the notes after them.", "values": {"net_doping_per_cm3": [1e+18, 1e+19, 1e+20, 1e+21], "seebeck_coefficient_microvolt_per_K": {"300 K": [433, 238, 79, null], "600 K": [518, 321, 140, 34], "900 K": [569, 372, 184, 49]}, "seebeck_coefficient_with_scattering_by_density_of_states_microvolt_per_K": {"300 K": [391, 199, 50, null], "600 K": [471, 275, 99, -4], "900 K": [518, 321, 135, -1]}, "seebeck_coefficient_by_axis_microvolt_per_K": {"a": {"300 K": [442, 248, 88, null], "600 K": [532, 335, 153, 44], "900 K": [586, 389, 200, 65]}, "b": {"300 K": [434, 239, 78, null], "600 K": [517, 320, 139, 30], "900 K": [567, 370, 182, 42]}, "c": {"300 K": [428, 234, 77, null], "600 K": [513, 316, 136, 33], "900 K": [564, 367, 179, 50]}}, "conductivity_over_relaxation_time_1e18_per_ohm_m_s": {"300 K": [0.05, 0.5, 4.9, null], "600 K": [0.049, 0.49, 4.7, 32], "900 K": [0.046, 0.46, 4.4, 31]}, "conductivity_over_relaxation_time_by_axis_1e18_per_ohm_m_s": {"a": {"300 K": [0.02, 0.2, 2.2, null], "600 K": [0.021, 0.22, 2.2, 20], "900 K": [0.022, 0.22, 2.2, 19]}, "b": {"300 K": [0.078, 0.79, 7.7, null], "600 K": [0.077, 0.77, 7.4, 48], "900 K": [0.073, 0.72, 6.9, 45]}, "c": {"300 K": [0.051, 0.51, 4.7, null], "600 K": [0.048, 0.48, 4.5, 28], "900 K": [0.044, 0.44, 4.2, 27]}}, "undoped_seebeck_coefficient_microvolt_per_K": {"900 K": -37}, "undoped_seebeck_coefficient_with_scattering_by_density_of_states_microvolt_per_K": {"900 K": -265}, "undoped_seebeck_coefficient_by_axis_microvolt_per_K": {"a": {"900 K": -481}, "b": {"900 K": 258}, "c": {"900 K": 1}}, "undoped_conductivity_over_relaxation_time_1e18_per_ohm_m_s": {"900 K": 0.00042}, "undoped_conductivity_over_relaxation_time_by_axis_1e18_per_ohm_m_s": {"a": {"900 K": 0.00037}, "b": {"900 K": 0.0005}, "c": {"900 K": 0.00039}}, "undoped_carriers_of_each_sign_per_cm3": {"900 K": 4300000000000000.0}, "fermi_level_below_the_valence_band_top_eV": {"300 K": [-0.07, 0.0, 0.12, null], "600 K": [-0.19, -0.06, 0.1, 0.5], "900 K": [-0.33, -0.14, 0.07, 0.48]}, "conductivity_mass_in_electron_masses": {"300 K": [0.57, 0.56, 0.58, null], "600 K": [0.58, 0.58, 0.6, 0.87], "900 K": [0.61, 0.61, 0.63, 0.92]}, "seebeck_mass_in_electron_masses": {"300 K": [0.62, 0.62, 0.59, null], "600 K": [0.6, 0.6, 0.6, 0.56], "900 K": [0.6, 0.6, 0.6, 0.55]}, "highest_power_factor_over_relaxation_time_1e10_W_per_m_K2_s": {"300 K": 3.5, "600 K": 9.3, "900 K": 16}, "doping_at_that_power_factor_per_cm3": {"300 K": 4e+19, "600 K": 1e+20, "900 K": 2e+20}, "seebeck_coefficient_at_that_power_factor_microvolt_per_K": {"300 K": 138, "600 K": 143, "900 K": 148}, "gap_of_these_bands_eV": 1.46}, "structure": {"cell": {"a": 6.533, "b": 7.811, "c": 8.136}, "sites": [["Ba", "2a", 0, 0, 0], ["Au", "4j", 0, 0.5, 0.1806], ["Sn", "2c", 0, 0, 0.5], ["S", "8k", 0.2125, 0.1758, 0.323]], "relaxed_in": "r²SCAN+rVV10", "starting_structure": "a calculated one, made by putting other elements into a structure from the Materials Project or the Crystallography Open Database and relaxing it with the learned potential PET-OMat"}, "ground_state": {"method": "r²SCAN+rVV10", "program": "our DFT code", "energy_above_hull_meV_per_atom": 24, "magnetic_order": "none"}, "repeats": [{"of": "Boltzmann transport at a constant relaxation time", "report": ["Where the record gives no value, any figure that this repeat has for it isn't a value either.", "VASP repeated HSE06, without spin–orbit coupling and on a coarser k-mesh, at 20 of the fit's k-points, chiefly those near the carriers' band edges. Its levels near the edges there differ from our DFT code's by up to 16 meV, and the fit was made again with those differences added. What the finer mesh and the coupling do to the bands is still our DFT code's, and is unchecked. The interpolation, the sums and what is assumed of the scattering are the same for both codes.", "The bands then have a gap of 1.48 eV.", "At the same dopings, the Seebeck coefficients in μV/K are 434, 239, 80 and none at 300 K; 518, 322, 141 and 34 at 600 K; 570, 372, 184 and 50 at 900 K.", "Undoped, the coefficient is −34 at 900 K.", "The doped conductivities over the relaxation time, in 10¹⁸/(Ω m s), are 0.049, 0.5, 4.9 and none at 300 K; 0.048, 0.48, 4.7 and 32 at 600 K; 0.046, 0.46, 4.4 and 31 at 900 K."], "run_times": {"this_calculation": ["Our DFT code, HSE06 single point with band energies, 4 runs (8 atoms, 16 k-points, bands at 5 k-points): 7 to 39 s each on 16 vCPUs, summing to 80 s.", "BoltzTraP2, band interpolation and Boltzmann transport (8 atoms, 6 bands, 149 irreducible k-points): 5 s on 4 vCPUs (Intel Xeon).", "BoltzTraP2, band interpolation and search for valleys (8 atoms, 6 bands, 149 irreducible k-points): 3 s on 4 vCPUs (Intel Xeon)."]}}], "notes_on_the_results": {"notes": ["The bands are r²SCAN's, corrected by a fit to HSE06's own levels at 40 k-points. Near the edges the fit misses a point that is left out of it by about 3 meV, on average.", "The bands have a gap of 1.46 eV, against a gap of 0.99 eV in r²SCAN with spin–orbit coupling.", "Within 0.3 eV of their top, the valence bands have maxima at the zone-boundary point k = (0, 0, 1) (one valley). Here k is in the reciprocal axes of the conventional cell. Valleys with a barrier of under 15 meV between them count as one.", "The undoped values hang on the gap, and the coefficient above all on the assumption that electrons and holes have the same relaxation time. At 900 K they hold only for a perfect crystal, since a real one's defects can outnumber so few carriers. At 300 and 600 K the gap is too wide for the sums to give them.", "A null Seebeck coefficient at one doping is where the Fermi level would lie over 0.5 eV beyond the gap, which wasn't calculated.", "The remaining notes are on the crystal's structure and ground state.", "The crystal lies 24 meV per atom above another structure of this formula, one from OQMD in space group C222_1.", "At its size, the gap in r²SCAN+rVV10 is typically 20 to 40% too narrow, by our tests, and can be under half the real one."]}, "run_times": {"this_property": ["Our DFT code, r²SCAN single point, 2 runs (8 atoms): 8 s (45 k-points) and 14 s (192 k-points) on 4 vCPUs (AMD EPYC).", "Our DFT code, r²SCAN single point with band energies, 2 runs (8 atoms, 45 k-points): 10 s (bands at 8 k-points) and 16 s (bands at 51 k-points) on 4 vCPUs (AMD EPYC).", "Our DFT code, r²SCAN+SOC single point with band energies, 4 runs (8 atoms, 45 k-points): from 7 s (bands at 17 k-points) to 16 s (bands at 61 k-points) on 16 vCPUs (AMD EPYC), summing to 47 s.", "Our DFT code, r²SCAN+SOC single point with band energies (8 atoms, 45 k-points, bands at 8 k-points): 17 s on 4 vCPUs (Intel Xeon 6975P-C).", "Our DFT code, HSE06+SOC single point with band energies, 2 runs (8 atoms, 3×3×3 k-mesh, light settings): 78 s (bands at 14 k-points) and 3.4 min (bands at 18 k-points) on 16 vCPUs.", "BoltzTraP2, band interpolation and Boltzmann transport (8 atoms, 6 bands, 149 irreducible k-points): 3 s on 4 vCPUs (AMD EPYC).", "BoltzTraP2, band interpolation and search for valleys (8 atoms, 6 bands, 149 irreducible k-points): 2 s on 4 vCPUs (AMD EPYC)."]}}